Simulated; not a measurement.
{"formula": "IrAs3", "space_group": "Im-3", "property": "point defect", "of": {"defect": "C on As's site"}, "method": {"name": "r²SCAN supercell at one k-point, searched from several starting structures in PBEsol, corrected for its size, and set against HSE06's band edges", "program": "VASP 6.6.1, with our DFT code for the band edges and the permittivity, and pydefect 0.10.1 for the correction", "known_error": "Twenty-four acceptors' levels were 0.26 eV from measured ones on average, and mostly too deep; formation energies were 0.5 eV off for Schottky and Frenkel pairs, nearly all in halides, and a like calculation of neutral oxygen vacancies was 0.8 eV off."}, "notes": ["Charges from +1 to −1 were calculated, in a supercell of 64 atoms whose images lie 12.0 Å apart. There, at one mean-value k-point, away from Γ, VASP relaxed eight defect structures with PBEsol, and then, with r²SCAN, the best at each charge that the defect held. A relaxation stops, often at its first step in the second functional, once it is predicted to gain under 4 meV more in the first or 8 meV in the second, and that gain is counted. One that runs out of steps may have up to 50 meV left. The size correction (after Kumagai and Oba) uses a static permittivity of 18.9, from our DFT code's perturbation theory with r²SCAN. That functional gives this crystal a direct gap of only 0.39 eV, so the permittivity is a rough one, from a coarse k-mesh that avoids the points of high symmetry.", "This method can miss carriers that trap themselves on low-spin Co in its oxides, so it may miss one on Ir here, and a shallow level may in truth be deep.", "Only the nearest neighbours are listed, so longer bonds may be left out."], "caution": "The crystal's structure or ground state is in some doubt; see the notes after the results.", "structure": {"cell": {"a": 8.514}, "sites": [["Ir", "8c", 0.25, 0.25, 0.25], ["As", "24g", 0, 0.1451, 0.3479]], "relaxed_in": "r²SCAN", "starting_structure": "a measured one from the Crystallography Open Database"}, "values": {"host_band_gap_eV": 0.75, "stable_charges": [0, -1], "transition_levels": [{"charges": "0/-1", "above_valence_band_eV": 0.0, "below_conduction_band_eV": 0.75, "kind": "shallow acceptor"}], "formation_energy_with_fermi_level_at_valence_band_top_eV": {"0": 3.56, "-1": 3.56}, "formation_energy_with_fermi_level_in_mid_gap_eV": 3.19, "growth_for_these_energies": {"favours_the_defect": "most", "chemical_potentials_from_elements_at_0_K_eV": {"C": 0.0, "As": -0.32}, "in_equilibrium_with": ["elemental C", "solid IrAs₂ from the Materials Project"]}}, "ground_state": {"method": "r²SCAN", "program": "our DFT code", "energy_above_hull_meV_per_atom": 0, "magnetic_order": "none"}, "notes_on_the_results": {"notes": ["Aligned by the mean electrostatic potential, HSE06's valence-band top lies 0.13 eV below r²SCAN's, and its conduction-band bottom 0.25 eV above r²SCAN's, whose gap is 0.37 eV with the supercell's settings. These values leave out spin–orbit coupling, which widens the ground state's gap by 0.03 eV. Unless it is said below, a deep level stays put while those edges move, so its depth changes by that edge's shift.", "The level (0/−1) is shallow: no deeper state of its hole was found by a search that began in PBEsol, and a hydrogen-like model with a calculated band mass of 0.089 free-electron masses binds it by under 0.01 eV.", "At a charge of −1, it has 2 As at 2.18 to 2.38 Å and 2 Ir at 2.28 Å, where As had 2 Ir at 2.45 Å and 2 As at 2.47 to 2.59 Å.", "The remaining notes are on the crystal's structure and ground state.", "In r²SCAN, a gap as narrow as this crystal's is often half the real one, or less."]}, "run_times": {"this_property": ["Our DFT code, r²SCAN single point (16 atoms, 3×3×3 k-mesh): 6 s on 4 vCPUs (AMD EPYC).", "Our DFT code, HSE06 single point (16 atoms, 4×4×4 k-mesh): 39 s on 16 vCPUs (AMD EPYC).", "Our DFT code, r²SCAN single point with band energies (16 atoms, 4×4×4 k-mesh, bands at 4 k-points): 13 s on 4 vCPUs (AMD EPYC).", "Our DFT code, r²SCAN DFPT permittivity and Born charges with their ground state (16 atoms, 3×3×3 k-mesh): 4.1 min on 16 vCPUs (AMD EPYC).", "Our DFT code, r²SCAN DFPT Γ-point phonons with their ground state (16 atoms, 3×3×3 k-mesh): 8.6 min on 16 vCPUs (AMD EPYC).", "pydefect, finite-size charge corrections, 7 runs: 2 to 3 s each on 4 vCPUs (Intel Xeon), summing to 16 s.", "Its runs, timed or not, include those on the perfect crystal, and any on an element, but not those behind its hull of competing phases."]}}